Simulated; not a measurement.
{"formula": "Sc2ZrIr", "space_group": "Cmcm", "property": "Mössbauer parameters", "of": {"nucleus": "193Ir"}, "method": {"name": "r²SCAN", "program": "dft", "known_error": "These runs use's own PAW data, which differ from the ground state's."}, "notes": ["Spin–orbit coupling is left out, which can move the gradients at and beside Ir. In our tests it moved some heavy elements' by next to nothing, and Bi's in Bi₂Se₃ by over half."], "structure": {"cell": {"a": 3.487, "b": 11.149, "c": 8.739}, "sites": [["Sc", "8f", 0, 0.1368, 0.0653], ["Zr", "4c", 0, 0.4372, 0.25], ["Ir", "4c", 0, 0.7546, 0.25]], "relaxed_in": "r²SCAN", "starting_structure": "a calculated one from the Alexandria database"}, "values": {"sites": {"Ir": {"isomer_shift_mm_per_s": 2.65, "quadrupole_splitting_mm_per_s": 4.88, "Vzz_1e21_V_per_m2": 31.6, "asymmetry": 0.06, "Vzz_axis": "along a"}}}, "ground_state": {"method": "r²SCAN", "program": "dft", "energy_above_hull_meV_per_atom": 88, "magnetic_order": "none"}, "notes_on_the_results": {"notes": ["The parameters are for atoms at rest. Velocities are for the γ ray of 73 keV. The splitting has the sign of eQVzz, for the ground level's tabulated quadrupole moment Q of +751 mb (Stone, IAEA, INDC(NDS)-0833, 2021).", "By Löwdin's projections in the DFT code, Ir's d orbitals hold 8.11 electrons, and dxy + dx²−y² − (dxz + dyz)/2 − dz² is −0.01, with z along the axis of Vzz. These counts move charge from anions to cations, so they compare only between sites with like neighbours, and to about 0.03 electron. A positive imbalance makes Vzz more positive, but uneven p orbitals, which aren't counted, often outweigh it.", "The isomer shift is against Ir metal, from the density at the nucleus by a straight line that is fitted to the measured shifts of 7 sites. So few sites make the known error itself unsure, and five of them are complex ions, which we calculated in salts of our own choice."]}, "run_times": {"this_property": ["r²SCAN single point with electric field gradients (8 atoms, 2,304 k-points): 2.3 min on 4 vCPUs (Intel Xeon).", "r²SCAN single point with electric field gradients on a coarser k-mesh as a check (8 atoms, 1,080 k-points): 52 s on 4 vCPUs (Intel Xeon).", "r²SCAN single point (8 atoms, 576 k-points): 28 s on 4 vCPUs (AMD EPYC).", "Together these used 14 vCPU-minutes."]}}